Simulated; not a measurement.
{"formula": "Pd2InTe3", "space_group": "P-3m1", "property": "electric field gradients and quadrupole couplings", "method": {"name": "r²SCAN+rVV10", "program": "our DFT code", "known_error": "In our tests on 74 crystals, 83 quadrupole couplings of various elements lay typically 10% from the measured ones, and within 25% four times in five, though small ones can be far off."}, "notes": ["The gradients are for atoms at rest. Vzz is the tensor's principal value of largest size. A coupling is the size of eQVzz/h, for the isotope's tabulated quadrupole moment Q (Stone, IAEA, INDC(NDS)-0833, 2021). A site's number counts its element's sites in the structure's order.", "Spin–orbit coupling is left out, which can move the gradients at and beside In and Te. In our tests it moved some heavy elements' by next to nothing, and Bi's in Bi₂Se₃ by over half."], "caution": "Some of these results are doubtful; see the notes after them.", "structure": {"cell": {"a": 7.983, "c": 5.331}, "sites": [["Pd", "1a", 0, 0, 0], ["Pd", "3e", 0.5, 0, 0], ["In", "2d", "1/3", "2/3", 0.3077], ["Te", "6i", 0.1709, 0.8291, 0.7444]], "relaxed_in": "r²SCAN+rVV10", "starting_structure": "a calculated one from the Open Quantum Materials Database"}, "values": {"sites": {"Pd1": {"Vzz_1e21_V_per_m2": 1.5, "asymmetry": 0.0, "isotope": "105Pd", "quadrupole_coupling_size_MHz": 23.9, "highest_NQR_line_MHz": 7.17}, "Pd2": {"Vzz_1e21_V_per_m2": 5.44, "asymmetry": 0.2, "isotope": "105Pd", "quadrupole_coupling_size_MHz": 86.8, "highest_NQR_line_MHz": 25.8}, "In": {"Vzz_1e21_V_per_m2": -3.3, "asymmetry": 0.0, "Vzz_axis": "along c", "isotope": "115In", "quadrupole_coupling_size_MHz": 61.6, "highest_NQR_line_MHz": 10.3}, "Te": {"Vzz_1e21_V_per_m2": -6.88, "asymmetry": 0.18}}}, "ground_state": {"method": "r²SCAN+rVV10", "program": "our DFT code", "energy_above_hull_meV_per_atom": 8, "magnetic_order": "none"}, "notes_on_the_results": {"notes": ["By Löwdin's projections, In's p orbital along the axis of Vzz holds 0.56 electrons, and the two across it 0.51 each on average. These counts move charge from anions to cations, so they compare only between sites with like neighbours, and to about 0.03 electron. In our tests an imbalance of under 0.2 electron followed the gradient poorly.", "The gradient at Pd1 and Pd2 is what is left of large parts that cancel. In our repeats of gradients over 0.3 × 10²¹ V/m² that passed our other checks, our DFT code's and VASP's sizes differed by over a quarter at 3 of 36 sites of Pd and 12 of 55 of Pt.", "At Pd1, Pd2 and Te, a coarser mesh of k-points may change the gradient by up to a quarter, or by 0.04 × 10²¹ V/m² where it is small."]}, "run_times": {"this_property": ["Our DFT code, r²SCAN+rVV10 single point with electric field gradients, 2 runs (12 atoms): 15 s (480 k-points) and 20 s (768 k-points) on 16 vCPUs (AMD EPYC).", "Our DFT code, r²SCAN+rVV10 single point (12 atoms, 480 k-points): 21 s on 16 vCPUs (AMD EPYC).", "Together these used 15 vCPU-minutes."]}}